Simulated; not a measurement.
{"formula": "AgZnCr4S8", "space_group": "F-43m", "property": "phonon spectrum", "method": {"name": "harmonic phonons by finite displacements in r²SCAN", "program": "The DFT code for the forces and phonopy 4.13 for the interpolation, with our own scripts for the force constants and sums", "known_error": "In our tests on crystals that r²SCAN makes magnetic metals, the highest optical frequency at Γ, without any longitudinal shift, was typically 4% from the measured one and at worst 19% (12 crystals), but it gave a stable ferromagnet (hcp Co) a large imaginary mode in two programs."}, "notes": ["The force constants are from frozen waves at 3 distinct wavevectors, on a superlattice that is at least 14 Å across.", "The electrons are smeared by 0.15 eV, which weakens any anomaly that comes from the Fermi surface.", "The sums over the modes are given whether or not the crystal survives to each temperature, and leave out anharmonicity, thermal expansion, the electrons' part and the spins' part.", "The k-points can move a metal's low modes far: in our tests a denser mesh raised one by half in one metal, and made a large imaginary one real in another.", "An instability that the Fermi surface causes between the calculated wavevectors could be missed, as could a weak one to a uniform strain.", "The Debye temperature is that of a Debye spectrum with the same mean frequency, and can lie far from the usual one, which rests on the sound waves.", "The dispersion's lines are in the reciprocal axes of the conventional cell, and run from Γ up to the wave that doubles the primitive cell. A point with * is interpolated, which is least sure for the lowest branches, and can make a real mode imaginary.", "The remaining notes are on the crystal's structure and ground state.", "Without a U, r²SCAN can turn an insulating sulfide or selenide with moments into a metal, as r²SCAN did GaV₄S₈ in our tests, though most such metals had no gap in HSE06 either.", "r²SCAN can give a metal moments that are too large, or that the real one lacks, and can choose the wrong order."], "values": {"has_imaginary_modes": false, "highest_frequency_cm-1": 389, "optical_frequencies_at_gamma_cm-1": [93, 93, 93, 123, 123, 123, 131, 131, 131, 186, 186, 229, 229, 229, 234, 234, 234, 242, 242, 276, 276, 276, 279, 283, 283, 285, 285, 285, 295, 295, 295, 330, 330, 330, 357, 357, 357, 363, 389], "frequencies_at_zone_boundary_cm-1": {"L": [57, 57, 80, 80, 94, 109, 109, 120, 125, 155, 160, 160, 169, 169, 171, 206, 206, 245, 245, 246, 246, 259, 259, 267, 267, 275, 277, 277, 286, 286, 292, 296, 296, 308, 324, 324, 341, 348, 349, 349, 371, 381], "X": [65, 65, 91, 91, 96, 109, 109, 117, 150, 157, 159, 164, 164, 164, 174, 174, 217, 219, 241, 246, 262, 262, 269, 275, 275, 276, 277, 279, 279, 287, 304, 304, 304, 307, 323, 323, 345, 346, 348, 348, 362, 375]}, "dispersion_cm-1": {"(ζ, 0, 0)": {"ζ = 0": [0, 0, 0, 93, 93, 93, 123, 123, 123, 131, 131, 131, 186, 186, 229, 229, 229, 234, 234, 234, 242, 242, 275, 275, 275, 279, 283, 283, 285, 285, 285, 295, 295, 295, 330, 330, 330, 357, 357, 357, 363, 389], "ζ = 1/2*": [41, 41, 83, 93, 93, 102, 116, 116, 119, 137, 141, 141, 177, 185, 206, 206, 220, 236, 244, 245, 250, 250, 255, 276, 276, 279, 280, 282, 282, 287, 292, 298, 298, 299, 326, 326, 337, 353, 354, 354, 363, 384], "ζ = 1": [65, 65, 91, 91, 96, 109, 109, 117, 150, 157, 159, 164, 164, 164, 174, 174, 217, 219, 241, 246, 262, 262, 269, 275, 275, 276, 277, 279, 279, 287, 304, 304, 304, 307, 323, 323, 345, 346, 348, 348, 362, 375]}, "(ζ, ζ, 0)": {"ζ = 0": [0, 0, 0, 93, 93, 93, 123, 123, 123, 131, 131, 131, 186, 186, 229, 229, 229, 234, 234, 234, 242, 242, 275, 275, 275, 279, 283, 283, 285, 285, 285, 295, 295, 295, 330, 330, 330, 357, 357, 357, 363, 389], "ζ = 1/2*": [57, 60, 83, 90, 93, 110, 115, 120, 129, 129, 141, 159, 167, 183, 196, 201, 207, 234, 246, 247, 247, 256, 262, 267, 277, 277, 278, 279, 284, 285, 294, 296, 299, 307, 325, 325, 339, 346, 349, 357, 366, 381], "ζ = 1": [65, 65, 91, 91, 96, 109, 109, 117, 150, 157, 159, 164, 164, 164, 174, 174, 217, 219, 241, 246, 262, 262, 269, 275, 275, 276, 277, 279, 279, 287, 304, 304, 304, 307, 323, 323, 345, 346, 348, 348, 362, 375]}, "(ζ, ζ, ζ)": {"ζ = 0": [0, 0, 0, 93, 93, 93, 123, 123, 123, 131, 131, 131, 186, 186, 229, 229, 229, 234, 234, 234, 242, 242, 275, 275, 275, 279, 283, 283, 285, 285, 285, 295, 295, 295, 330, 330, 330, 357, 357, 357, 363, 389], "ζ = 1/4*": [34, 34, 76, 90, 90, 102, 115, 115, 125, 126, 142, 142, 182, 182, 214, 214, 214, 240, 241, 241, 251, 251, 256, 276, 276, 278, 278, 281, 285, 285, 288, 295, 295, 301, 327, 327, 335, 353, 353, 354, 367, 386], "ζ = 1/2": [57, 57, 80, 80, 94, 109, 109, 120, 125, 155, 160, 160, 169, 169, 171, 206, 206, 245, 245, 246, 246, 259, 259, 267, 267, 275, 277, 277, 286, 286, 292, 296, 296, 308, 324, 324, 341, 348, 349, 349, 371, 381]}}, "density_of_states": {"bin_width_cm-1": 20, "percent_of_modes": [0, 1, 2, 3, 7, 6, 5, 5, 4, 4, 4, 3, 10, 13, 11, 4, 6, 8, 4, 1]}, "mean_frequency_cm-1": 230, "mean_frequency_by_element_cm-1": {"Ag": 104, "Zn": 142, "Cr": 214, "S": 265}, "debye_temperature_of_the_mean_frequency_K": 441, "widest_gap_cm-1": 11, "branch_groups": [{"branches": 34, "range_cm-1": [0, 312], "kinetic_energy_percent": {"S": 51, "Cr": 32}}, {"branches": 8, "range_cm-1": [323, 389], "kinetic_energy_percent": {"S": 83, "Cr": 15}}], "zero_point_energy_meV_per_atom": 42.8, "vibrational_free_energy_meV_per_atom": {"50 K": 42, "100 K": 40, "200 K": 27, "298 K": 4, "600 K": -107, "1000 K": -313}, "vibrational_entropy_J_per_K_mol_atoms": {"50 K": 2.0, "100 K": 7.1, "200 K": 18.1, "298 K": 26.5, "600 K": 42.9, "1000 K": 55.4}, "isochoric_heat_capacity_J_per_K_mol_atoms": {"50 K": 4.2, "100 K": 11.5, "200 K": 19.6, "298 K": 22.2, "600 K": 24.2, "1000 K": 24.7}, "isochoric_specific_heat_at_298_K_J_per_g_K": 0.488, "mean_on_site_force_constant_N_per_m": {"Ag": 91, "Zn": 92, "Cr": 162, "S": 144}, "rms_displacement_along_one_axis_at_298_K_Å": {"Ag": 0.105, "Zn": 0.098, "Cr": 0.087, "S": 0.088}, "rms_displacement_along_one_axis_at_0_K_Å": {"Ag": 0.043, "Zn": 0.046, "Cr": 0.044, "S": 0.049}}, "structure": {"cell": {"a": 10.074}, "sites": [["Ag", "4a", 0, 0, 0], ["Zn", "4c", 0.25, 0.25, 0.25], ["Cr", "16e", 0.6258, 0.6258, 0.6258], ["S", "16e", 0.3846, 0.3846, 0.3846], ["S", "16e", 0.8611, 0.8611, 0.8611]], "relaxed_in": "r²SCAN", "starting_structure": "a calculated one, made by putting other elements into a structure from the Materials Project or the Crystallography Open Database and relaxing it with the learned potential PET-OMat"}, "ground_state": {"method": "r²SCAN", "program": "dft", "energy_above_hull_meV_per_atom": 12, "magnetic_order": "ferromagnetic"}, "notes_on_the_results": {"notes": ["The zone's boundary is listed only where a wave doubles the cell. The softest mode there has 37% of its kinetic energy on S, 32% on Cr and 27% on Ag, and moves the atoms mostly across the wavevector.", "The forces are those of its calculated ferromagnetic order at 0 K.", "The remaining notes are on the crystal's structure and ground state.", "The ground state's Fermi level lies about 0.2 eV below a gap of about 1.0 eV, with 1 hole between them for every 14 atoms."]}, "run_times": {"this_property": ["r²SCAN single point, 25 runs (spin-polarised): from 33 s (14 atoms, 8×8×8 k-mesh) to 11 min (28 atoms, 256 k-points) on 16 vCPUs, summing to 2.3 h.", "phonopy, phonon spectrum and thermal properties from given force constants (14 atoms): 2 s on 4 vCPUs (Intel Xeon).", "phonopy, phonon density of states from given force constants (14 atoms): 2 s on 4 vCPUs (Intel Xeon).", "phonopy, phonon dispersion from given force constants (14 atoms): 2 s on 4 vCPUs (Intel Xeon).", "Together these used 37 vCPU-hours."]}}